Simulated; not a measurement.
{"formula": "CeAuGe", "space_group": "P6_3mc", "property": "altermagnetism and spin splitting", "method": {"name": "r²SCAN", "program": "dft", "known_error": "Its classing of a given order agreed with a second analysis for all 137 antiferromagnets in our tests, so it is as sure as the calculated order and structure."}, "notes": ["The values leave out spin–orbit coupling.", "The remaining notes are on the crystal's structure and ground state.", "r²SCAN leaves the 4f electron of trivalent Ce at the Fermi level, which can make an insulator a metal. A partly filled 4f shell has several states in r²SCAN, and a calculation can end in one that is up to 0.1 eV per atom above the lowest.", "r²SCAN can give a metal moments that are too large, or that the real one lacks, and can choose the wrong order."], "caution": "Some of these results are doubtful; see the notes after them.", "structure": {"cell": {"a": 4.47, "c": 8.046}, "sites": [["Ce", "2a", 0, 0, 0], ["Au", "2b", "1/3", "2/3", 0.2355], ["Ge", "2b", "1/3", "2/3", 0.7744]], "relaxed_in": "r²SCAN", "starting_structure": "a measured one from the Crystallography Open Database"}, "values": {"is_altermagnet": false, "largest_spin_moment_within_a_sphere_μB": 1.02, "best_other_order_less_best_altermagnet_meV_per_magnetic_atom": -3.7}, "measured": ["Measured: ordered moment 1.05 μB (for Ce, 1.5 K, neutron powder diffraction).", "Measured: ordered moment 1.1 μB (for Ce, neutron powder diffraction)."], "ground_state": {"method": "r²SCAN", "program": "dft", "energy_above_hull_meV_per_atom": 0, "magnetic_order": "antiferromagnetic", "kind_of_order_is_decided_in_this_method": false}, "notes_on_the_results": {"notes": ["In the calculated order, spins are opposed in all of the Ce–Ce pairs at 4.02 Å and in 2/3 at 4.47 Å. The real crystal's pattern can be another.", "It isn't an altermagnet, since a translation takes one spin's atoms to the other's, which makes the two spins' bands the same at every k-point. Of the orders that were searched, the best altermagnet lies within 4 meV per Ce of it, which is too close to rank. That compares the best order of each sort on the structure and k-points of the search's rougher runs, and so leaves out what each gains by relaxing.", "The remaining notes are on the crystal's structure and ground state.", "The magnetic order is undecided, since the states that were compared may fill their orbitals differently.", "Spin–orbit coupling takes the ground state's density of states at the Fermi level from 0.08 to 0.22 per eV per atom."]}}